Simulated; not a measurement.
{"material": "amorphous W₈₀Si₂₀", "nominal_atomic_percent": {"Si": 20.0, "W": 80.0}, "how_its_cells_were_made": "The learned potential PET-MAD-S 1.6 cooled 6 melts of about 100 atoms (starting temperature 3100 to 3500 K) at 34 to 38 K/ps, with its pressure corrected to DFT's, to 45% of their starting temperature, and then to 300 K in a few ps. VASP, in r²SCAN at one k-point, without spin, then relaxed each glass's atoms and volume at 0 K. So fast a quench leaves more disorder than a real glass has, and the composition may really crystallise or unmix.", "cell": "Number 2 of 6. One cell's values scatter about the glass's.", "atoms_in_the_cell": {"Si": 20, "W": 80}, "structure": {"method": "A learned potential's quench, relaxed in r²SCAN by VASP.", "cubic_cell_side_angstrom": 11.611, "positions_angstrom": {"Si": [[9.31, 3.13, 5.65], [7.75, 7.44, 5.09], [8.63, 8.88, 7.95], [11.47, 2.54, 4.27], [1.85, 9.95, 9.02], [9.17, 10.84, 3.74], [4.65, 8.28, 9.59], [10.21, 5.17, 7.66], [4.23, 1.86, 6.95], [0.16, 9.88, 2.81], [7.75, 11.54, 1.91], [9.23, 3.86, 3.05], [3.0, 11.36, 11.47], [2.2, 7.86, 0.16], [7.21, 9.27, 0.27], [10.9, 1.24, 8.0], [7.67, 3.8, 8.11], [4.53, 9.34, 3.02], [4.42, 5.66, 1.7], [3.8, 11.54, 5.25]], "W": [[4.8, 8.2, 0.73], [3.53, 6.54, 8.0], [9.72, 10.11, 1.23], [9.05, 4.79, 0.7], [0.78, 0.11, 1.01], [9.29, 7.47, 0.5], [10.39, 1.03, 2.46], [0.8, 5.97, 6.88], [5.29, 10.82, 1.11], [10.24, 0.52, 10.85], [8.66, 2.26, 0.98], [3.69, 9.66, 7.24], [2.97, 4.36, 6.64], [2.45, 2.26, 5.02], [1.24, 2.54, 2.29], [5.95, 1.72, 1.72], [4.91, 1.25, 10.96], [8.24, 6.27, 2.82], [11.35, 3.39, 9.33], [4.21, 3.43, 9.1], [2.46, 9.77, 1.72], [6.94, 3.38, 10.83], [8.22, 9.96, 5.8], [3.7, 3.18, 2.44], [8.96, 2.29, 9.46], [11.27, 2.97, 0.23], [4.39, 4.82, 4.32], [0.97, 0.47, 9.86], [3.05, 7.05, 5.37], [1.43, 4.71, 4.29], [10.03, 5.48, 5.0], [0.56, 7.38, 4.45], [5.78, 11.28, 6.89], [10.14, 7.74, 6.36], [7.26, 9.07, 2.79], [7.32, 4.5, 4.87], [7.47, 7.69, 9.85], [2.33, 2.32, 11.23], [9.78, 8.25, 3.54], [5.98, 5.58, 9.29], [8.48, 11.54, 8.25], [0.15, 9.3, 10.98], [11.21, 5.37, 2.44], [9.08, 9.75, 10.25], [6.65, 6.22, 0.37], [5.28, 2.2, 4.61], [0.15, 7.72, 1.6], [5.63, 3.99, 6.88], [1.43, 7.49, 9.42], [10.36, 7.44, 9.08], [1.91, 4.99, 1.04], [6.56, 4.14, 2.3], [5.47, 9.06, 5.22], [6.26, 1.61, 8.72], [3.52, 0.58, 2.72], [7.97, 1.83, 3.69], [1.23, 8.53, 6.99], [6.23, 8.45, 7.64], [11.23, 9.93, 5.26], [2.4, 9.53, 4.54], [1.93, 2.25, 8.06], [8.88, 5.27, 9.82], [4.54, 3.9, 0.02], [6.06, 10.39, 9.65], [7.95, 6.19, 7.33], [11.44, 5.91, 11.07], [3.61, 0.33, 8.9], [1.47, 11.46, 6.81], [7.46, 1.67, 6.34], [2.6, 7.05, 2.7], [5.48, 6.46, 6.15], [10.19, 0.74, 5.61], [7.5, 0.39, 11.07], [3.79, 6.29, 10.78], [6.24, 11.36, 3.96], [1.12, 0.23, 4.01], [10.9, 10.27, 8.1], [5.71, 6.98, 3.36], [1.94, 4.69, 9.85], [0.08, 3.4, 6.55]]}}, "density": {"method": "The volume that VASP's r²SCAN gave after the learned potential's quench.", "known_error": "Against 31 measured amorphous metals it was 3% high on average, and its root-mean-square error in a change was 9%.", "g_per_cm3": 16.2}, "resistivity": {"method": "Calculated by the Kubo–Greenwood formula, in r²SCAN without spin, by our plane-wave PAW DFT code, at 500 eV on a shifted 3×3×3 mesh. The formula's delta function is broadened to a half-width of 0.1 eV at 1/e of its height. The conductivity is averaged over the axes. The structure is VASP's relaxed one, with no thermal motion, so the temperature enters only by the Fermi function. Spin–orbit coupling, localisation beyond the cell, and a real sample's impurities, voids and surfaces are left out.", "known_error": "It narrowly missed our bar on 93 measured amorphous metals with under 40% of Mn, Fe and Co. It was about 10% low on average, and the root-mean-square error of the logarithm was 26% (32% among films), against 53% for one constant. By a split made afterwards, the 71 that are based on transition metals give 21% against 28%, with 83% of clearly different pairs in the right order, where our bar is 85%. All ten that measure over 300 µΩ cm came out at 0.4 to 0.7 of that. Only one of the 93 held nitrogen, and none was a boride or phosphide of an early transition metal.", "at_300_k_microohm_cm": 159.0, "at_other_broadenings_microohm_cm": {"0.05 eV": 169.0, "0.2 eV": 156.0, "0.4 eV": 151.0}, "notes_on_the_results": {"cautions": ["Among the checked alloys that were calculated at 100 to 200 µΩ cm, one constant did as well as this method (22%), so a small difference from another such alloy may not be real."]}}, "density_of_states": {"method": "Our sums over the same levels, in r²SCAN without spin, by our plane-wave PAW DFT code, each broadened by exp(−x²/s²) with s = 0.15 eV, and counting both spins.", "known_error": "It wasn't checked against measurements. A measured Sommerfeld coefficient is larger than the bare one, by the electrons' coupling to vibrations and spins.", "at_the_fermi_level_per_ev_and_atom": 0.56}, "run_times": ["r²SCAN ground state and Kubo–Greenwood sums in our DFT code (100 atoms): 202 s on 16 vCPUs (AMD EPYC)."]}